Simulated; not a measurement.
{"formula": "Zr5Ge4", "space_group": "P4_12_12", "property": "surface energy and work function", "of": {"face": "(1 0 0)", "termination": "Ge, with half a plane of Zr at 0.30 Å and Ge at 1.31 Å beneath it as cut"}, "method": {"name": "r²SCAN on a slab", "program": "dft", "known_error": "In our r²SCAN tests, work functions were 0.2 eV too low on average and up to 0.7 (37 faces of 16 crystals), and five elements' mean surface energies within 21% of measurement; compounds' are untested."}, "notes": ["The surface stress is rough: in our test on one face of a metal, it went from 0.8 to 1.9 N/m with the mesh and the thickness.", "The cut isn't flat, but goes round some atoms.", "The cut breaks 25.1 Zr–Ge (2.66 to 3.15 Å), 16.7 Zr–Zr (3.12 to 3.66 Å) and 2.1 Ge–Ge (2.71 Å) bonds per nm², for the two new faces together.", "The slab is bare and stoichiometric. A learned potential (PET-OMat) chose its cut and starting positions, from which r²SCAN relaxed it. A reconstruction may have been missed, and no other thickness was tried."], "caution": "The crystal's structure or ground state is in some doubt; see the notes after the results.", "structure": {"cell": {"a": 7.259, "c": 13.199}, "sites": [["Zr", "4a", 0.1714, 0.1714, 0], ["Zr", "8b", 0.0009, 0.3448, 0.2191], ["Zr", "8b", 0.0017, 0.8462, 0.1231], ["Ge", "8b", 0.0394, 0.3022, 0.8162], ["Ge", "8b", 0.1408, 0.799, 0.9218]], "relaxed_in": "r²SCAN", "starting_structure": "a calculated one from the Materials Project", "slab": {"atoms": 72, "thickness_A": 14.5, "surface_cell": {"a": 7.26, "b": 13.2, "gamma": 90.0}}}, "values": {"surface_energy_J_per_m2": 1.79, "work_function_eV": 3.96, "tensile_surface_stress_averaged_over_directions_N_per_m": 2.0, "outer_atoms_move_out_from_slab_middle_A": {"Ge": 0.03}}, "ground_state": {"method": "r²SCAN", "program": "dft", "energy_above_hull_meV_per_atom": 0, "magnetic_order": "none"}, "notes_on_the_results": {"notes": ["The remaining notes are on the crystal's structure and ground state.", "Learned potentials relaxed some other structures of this formula and put them higher, and DFT didn't calculate them, so one may still be lower."]}, "run_times": {"this_property": ["The learned potential PET-OMat, first guess at the structure, which DFT may not use (36 atoms): 12 s on 4 vCPUs (Intel Xeon).", "The learned potential PET-OMat, screening and relaxations of candidate slabs, 4 runs: from 55 s (at most 112 atoms, 1 face) to 3.0 min (at most 112 atoms, 9 faces) on 16 vCPUs (AMD EPYC), summing to 7.9 min.", "r²SCAN relaxation in a fixed cell, 5 runs (cell with vacuum): from 75 s (72 atoms, 12 k-points, 5 steps) to 4.5 min (72 atoms, 15 k-points, 5 steps) on 16 vCPUs (AMD EPYC), summing to 13 min.", "r²SCAN single point, 9 runs: from 79 s (36 atoms, 320 k-points) to 4.4 min (72 atoms, 32 k-points, cell with vacuum) on 16 vCPUs (AMD EPYC), summing to 27 min.", "Together these used 13 vCPU-hours.", "These runs were for 5 cuts of its faces together."]}}